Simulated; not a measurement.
{"formula": "MgNi2Cu3", "space_group": "P6/mmm", "property": "electric field gradients and quadrupole couplings", "method": {"name": "r²SCAN", "program": "our DFT code", "known_error": "In our tests on 74 crystals, 83 quadrupole couplings of various elements lay typically 10% from the measured ones, and within 25% four times in five, though small ones can be far off."}, "notes": ["The gradients are for atoms at rest. Vzz is the tensor's principal value of largest size. A coupling is the size of eQVzz/h, for the isotope's tabulated quadrupole moment Q (Stone, IAEA, INDC(NDS)-0833, 2021).", "The gradient at Ni is less sure than the known error says. In our repeats of gradients over 0.3 × 10²¹ V/m² that passed our other checks, our DFT code's and VASP's sizes differed by over a quarter at 17 of 48 sites of Ni and 12 of 44 of Ir, against 4% of all others."], "caution": "Some of these results are doubtful; see the notes after them.", "values": {"sites": {"Mg": {"Vzz_1e21_V_per_m2": 2.09, "asymmetry": 0.0, "isotope": "25Mg", "quadrupole_coupling_size_MHz": 10.1, "highest_NQR_line_MHz": 3.02}, "Ni": {"Vzz_1e21_V_per_m2": -0.41, "asymmetry": 0.0, "isotope": "61Ni", "quadrupole_coupling_size_MHz": 1.62, "highest_NQR_line_MHz": 0.81}, "Cu": {"Vzz_1e21_V_per_m2": 3.82, "asymmetry": 0.83, "Vzz_axis": "at right angles to c", "isotope": "63Cu", "quadrupole_coupling_size_MHz": 20.3, "highest_NQR_line_MHz": 11.3}}}, "structure": {"cell": {"a": 4.734, "c": 4.016}, "sites": [["Mg", "1a", 0, 0, 0], ["Ni", "2c", "1/3", "2/3", 0], ["Cu", "3g", 0.5, 0, 0.5]], "relaxed_in": "r²SCAN", "starting_structure": "a calculated one from the Alexandria database"}, "ground_state": {"method": "r²SCAN", "program": "our DFT code", "energy_above_hull_meV_per_atom": 96, "magnetic_order": "none"}, "notes_on_the_results": {"notes": ["By Löwdin's projections, Cu's d orbitals hold 9.78 electrons, and dxy + dx²−y² − (dxz + dyz)/2 − dz² is −0.06, with z along the axis of Vzz. These counts move charge from anions to cations, so they compare only between sites with like neighbours, and to about 0.03 electron. A positive imbalance makes Vzz more positive, but uneven p orbitals, which aren't counted, often outweigh it.", "At Mg and Ni, a coarser mesh of k-points may change the gradient by up to a quarter, or by 0.04 × 10²¹ V/m² where it is small.", "Where the asymmetry is near 1, Vzz's sign and axis say little."]}, "run_times": {"this_property": ["Our DFT code, r²SCAN single point with electric field gradients, 2 runs (6 atoms): 23 s (3,136 k-points) and 26 s (5,780 k-points) on 4 vCPUs.", "Our DFT code, r²SCAN single point (6 atoms, 1,452 k-points): 15 s on 4 vCPUs (Intel Xeon).", "Together these used 4.3 vCPU-minutes."]}}